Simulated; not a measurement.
{"material": "amorphous SiO₂/largely crystalline HfO₂ with an oxide layer of 50% Ag and 50% Ba", "family": "dipole layers between amorphous silica and largely crystalline hafnia", "design": {"dopant": "Ag", "codopant": "Ba", "share": 50}, "added_cations_1e14_per_cm2": {"Ag": 3.63, "Ba": 3.63}, "method": "Learned potentials made this structure. NEP89 quenched the two films, and PET-MAD relaxed them, and then, with every mass set to 25 u, melted the middle of the stack at 5000 K, held it at 3200 K for 4.5 ps, cooled it to 1400 K in 9 ps and then to 100 K, and relaxed it. r²SCAN at 500 eV (PAW, Γ point, dipole correction) then relaxed it for up to 12 steps, towards 0.12 eV/Å. Atoms tagged 0 stayed where the potentials put them, and those tagged 2 moved as one body. The undoped stacks' and crystalline oxides' values were calculated beforehand in the DFT code, with the same PAW files. A threshold shift is the vacuum step of a blank, which is the same stack with a layer of HfO₂, less this stack's.", "check_against_measurements": "This method missed its check: for six elements, differences between mean shifts were 0.32 V off, where 0.25 was allowed and predicting no change gives 0.44. That supports a large change's direction, and not its size. The other quantities are unchecked. No measured shift was compared for Ag. No measured shift was compared for Ba.", "limits": "There is no silicon channel, gate metal or fixed charge, and the layer was put at the interface by hand. The potentials have no explicit long-range electrostatics. PET-MAD's energies favour large dipoles more than r²SCAN's do, so it probably exaggerates differences between layers. The slab's free faces can set its gap. The melt's height is fixed by an assumed volume for each oxide, which the added thickness mostly repeats.", "note": "This is one small glass. Its step scatters from glass to glass by 0.6 to 1.2 V, depending on the layer, so only the mean of many is a prediction. A state's shares are as the DFT code divides it among the atoms, and another division would give other shares.", "zero_of_the_shifts": "The blank only adds HfO₂ to HfO₂, which should shift nothing, yet its vacuum step lies 0.26 ± 0.05 V from that of the stack with no layer, for an unknown cause. So the zero of these shifts is unsure by about that much, and those from the blank were mostly more negative than the measured ones.", "threshold_shift_of_all_cells_V": {"mean": -1.157, "standard_error": 0.089, "cells": 121, "mean_from_the_stack_with_no_layer": -0.899}, "r2SCAN": {"vacuum_step_hafnia_less_silica_eV": -1.455, "slab_gap_eV": 2.657, "highest_filled_state_shares": {"Si": 0.01, "O": 0.39, "Hf": 0.01, "Ba": 0.01, "Ag": 0.58}, "lowest_empty_state_shares": {"Si": 0.02, "O": 0.42, "Hf": 0.06, "Ba": 0.06, "Ag": 0.45}, "threshold_shift_V": -0.462, "largest_force_left_eV_per_angstrom": 0.487, "dopants": {"Ag": {"effective_coordination_number": 2.08, "oxygen_bond_angstrom": 2.19, "share_of_its_oxygens_on_Si": 0.71, "share_of_its_oxygens_on_Hf": 0.43}, "Ba": {"effective_coordination_number": 4.55, "oxygen_bond_angstrom": 2.648, "share_of_its_oxygens_on_Si": 0.74, "share_of_its_oxygens_on_Hf": 0.37}}, "Si_O_Si_bridges": 42, "oxygens_on_one_Si": 12, "O_O_bonds": 0}, "structure_from_the_learned_potentials": {"cell_angstrom": [10.5, 10.5, 29.0], "elements": "Si Si O O Si O Si O O O O O Si O O O Si O O O O Si O O Si O O O O O Si O O O O O O Si O O Si O O O Si O O O O O O Si O Si O O O Si O Si Si O Si Si Si Si Si O Si O Si O O O O Hf O Hf O O Hf O O Hf Hf Hf O Hf Hf O Hf O O O O O O O O Hf Hf O O O Hf Hf O Hf O O O O O Hf O O Hf Hf O O O Hf O O O O O Hf O O O Hf Hf O O O O Hf Hf Hf O O O O O O O Ba Ba Ag O Ag O Ag Ba Ba O Ag", "tags": "11101100101010010100111100111001100011101110011100100000011110100000011022212222111112112111122221212221221222112112221111211121112221221121212111111111111111", "positions_angstrom": [[9.111, 8.605, 11.281], [0.16, 2.241, 11.906], [9.517, 7.628, 9.989], [8.092, 8.083, 7.724], [0.114, 2.391, 8.994], [0.269, 3.246, 13.181], [3.524, 4.917, 7.749], [3.116, 3.634, 6.805], [1.99, 9.43, 10.374], [4.098, 6.416, 5.257], [4.179, 3.225, 11.353], [0.769, 2.7, 5.828], [1.457, 9.917, 11.872], [2.774, 8.664, 6.227], [2.64, 6.227, 7.39], [7.688, 1.729, 9.646], [5.498, 5.743, 5.89], [0.268, 3.143, 10.483], [1.29, 6.825, 5.302], [4.812, 10.078, 5.821], [4.442, 8.464, 10.275], [4.451, 4.596, 10.508], [8.611, 7.655, 12.426], [3.831, 0.514, 10.778], [6.309, 0.128, 6.016], [5.06, 5.32, 7.396], [9.469, 5.257, 14.182], [6.547, 6.948, 10.446], [3.366, 4.616, 9.313], [6.863, 2.955, 7.459], [2.055, 2.389, 6.784], [5.211, 1.976, 9.287], [2.276, 9.412, 13.118], [10.346, 6.828, 7.643], [1.585, 2.335, 8.342], [8.13, 5.674, 8.737], [1.247, 1.072, 11.932], [8.746, 0.822, 10.419], [5.971, 1.442, 11.929], [6.619, 6.899, 5.833], [9.846, 9.181, 16.406], [10.056, 0.916, 9.433], [5.502, 7.875, 12.768], [3.594, 10.123, 8.256], [2.75, 7.057, 5.996], [8.195, 4.946, 11.303], [5.993, 4.48, 10.006], [8.198, 9.833, 10.69], [6.418, 1.572, 5.256], [9.166, 7.465, 5.402], [9.14, 1.597, 11.819], [3.431, 10.082, 6.65], [10.021, 4.987, 5.891], [7.791, 7.989, 6.116], [2.642, 0.963, 6.286], [6.151, 4.342, 5.282], [6.517, 0.387, 7.601], [5.196, 7.387, 11.274], [10.454, 9.304, 11.822], [3.49, 9.72, 9.85], [4.826, 1.77, 10.862], [9.66, 3.036, 7.811], [7.264, 5.506, 10.138], [9.029, 7.041, 8.563], [10.364, 6.546, 6.032], [6.956, 3.012, 5.826], [6.589, 1.735, 8.486], [8.534, 3.008, 5.429], [9.867, 3.431, 6.237], [8.645, 2.878, 14.816], [9.955, 3.788, 14.617], [7.341, 9.453, 5.563], [5.961, 7.349, 23.738], [8.353, 9.098, 21.73], [3.153, 0.348, 23.685], [5.411, 3.886, 18.057], [5.632, 2.099, 21.927], [9.77, 0.345, 22.216], [5.96, 0.349, 23.738], [3.104, 9.1, 21.728], [0.295, 7.224, 18.412], [9.504, 3.873, 19.968], [5.13, 0.026, 16.12], [3.013, 1.956, 19.629], [5.524, 7.353, 18.51], [7.104, 9.098, 23.315], [1.352, 9.107, 18.259], [7.98, 2.13, 19.536], [4.519, 7.349, 22.211], [6.888, 3.881, 19.734], [2.831, 9.1, 19.63], [0.456, 3.75, 15.933], [6.975, 0.346, 19.69], [5.632, 5.598, 21.926], [3.103, 2.1, 21.728], [0.711, 0.345, 23.741], [3.103, 5.602, 21.729], [4.286, 0.303, 19.999], [8.401, 3.849, 23.69], [8.057, 5.565, 19.556], [1.856, 5.596, 23.316], [5.96, 3.85, 23.739], [0.381, 9.097, 21.928], [4.119, 8.958, 18.077], [7.106, 5.598, 23.316], [1.856, 2.096, 23.316], [9.368, 5.621, 17.982], [7.105, 2.097, 23.316], [0.711, 3.846, 23.744], [3.152, 3.848, 23.684], [1.759, 7.325, 19.883], [4.269, 7.347, 20.126], [8.353, 2.1, 21.731], [2.954, 5.704, 19.625], [1.363, 2.404, 18.505], [3.153, 7.349, 23.687], [9.768, 7.346, 22.216], [4.52, 3.849, 22.212], [0.135, 7.759, 16.375], [9.36, 2.055, 18.038], [1.36, 5.308, 18.431], [10.454, 3.831, 18.006], [0.381, 5.596, 21.929], [3.976, 3.855, 19.934], [4.144, 5.789, 18.063], [1.758, 0.366, 19.918], [0.38, 2.097, 21.931], [5.487, 0.286, 18.074], [4.948, 3.986, 16.089], [9.497, 0.322, 20.066], [0.712, 7.346, 23.741], [1.857, 9.095, 23.315], [9.769, 3.846, 22.217], [9.508, 7.368, 19.996], [8.402, 7.349, 23.69], [8.402, 0.347, 23.688], [6.663, 8.974, 18.018], [8.038, 9.119, 19.597], [4.52, 0.35, 22.213], [0.288, 0.477, 18.491], [5.631, 9.099, 21.925], [6.609, 2.144, 17.942], [8.353, 5.6, 21.731], [6.97, 7.33, 19.939], [4.126, 2.005, 18.021], [0.285, 0.029, 16.395], [9.351, 9.205, 18.024], [2.771, 9.494, 15.541], [7.602, 7.151, 14.584], [8.388, 0.854, 15.18], [4.3, 5.962, 11.376], [2.755, 3.817, 16.03], [8.602, 9.266, 15.408], [5.173, 1.987, 15.498], [0.007, 5.805, 11.929], [7.013, 3.432, 12.989], [6.639, 5.682, 17.961], [5.794, 9.98, 12.732]]}, "structure_after_r2SCAN": {"cell_angstrom": [10.5, 10.5, 29.0], "elements": "Si Si O O Si O Si O O O O O Si O O O Si O O O O Si O O Si O O O O O Si O O O O O O Si O O Si O O O Si O O O O O O Si O Si O O O Si O Si Si O Si Si Si Si Si O Si O Si O O O O Hf O Hf O O Hf O O Hf Hf Hf O Hf Hf O Hf O O O O O O O O Hf Hf O O O Hf Hf O Hf O O O O O Hf O O Hf Hf O O O Hf O O O O O Hf O O O Hf Hf O O O O Hf Hf Hf O O O O O O O Ba Ba Ag O Ag O Ag Ba Ba O Ag", "tags": "11101100101010010100111100111001100011101110011100100000011110100000011022212222111112112111122221212221221222112112221111211121112221221121212111111111111111", "positions_angstrom": [[9.077, 8.604, 11.227], [0.218, 2.175, 11.764], [9.528, 7.626, 9.971], [8.092, 8.083, 7.724], [0.105, 2.356, 8.946], [0.408, 3.224, 12.962], [3.524, 4.917, 7.749], [3.116, 3.634, 6.805], [1.957, 9.404, 10.234], [4.098, 6.416, 5.257], [4.141, 3.159, 11.334], [0.769, 2.7, 5.828], [1.44, 9.855, 11.734], [2.774, 8.664, 6.227], [2.64, 6.227, 7.39], [7.7, 1.74, 9.627], [5.498, 5.743, 5.89], [0.259, 3.11, 10.395], [1.29, 6.825, 5.302], [4.812, 10.078, 5.821], [4.406, 8.374, 10.19], [4.455, 4.534, 10.513], [8.498, 7.663, 12.329], [3.901, 0.411, 10.794], [6.309, 0.128, 6.016], [5.06, 5.32, 7.396], [9.494, 4.966, 14.159], [6.524, 6.9, 10.449], [3.38, 4.6, 9.307], [6.863, 2.955, 7.459], [2.055, 2.389, 6.784], [5.201, 1.947, 9.276], [2.316, 9.256, 12.889], [10.346, 6.828, 7.643], [1.585, 2.335, 8.342], [8.13, 5.674, 8.737], [1.302, 1.007, 11.795], [8.754, 0.797, 10.353], [6.042, 1.46, 11.877], [6.619, 6.899, 5.833], [10.561, 8.518, 15.793], [10.047, 0.868, 9.347], [5.375, 7.875, 12.717], [3.594, 10.123, 8.256], [2.75, 7.057, 5.996], [8.206, 4.915, 11.31], [5.996, 4.438, 10.01], [8.171, 9.822, 10.608], [6.418, 1.572, 5.256], [9.166, 7.465, 5.402], [9.193, 1.537, 11.753], [3.431, 10.082, 6.65], [10.021, 4.987, 5.891], [7.791, 7.989, 6.116], [2.642, 0.963, 6.286], [6.151, 4.342, 5.282], [6.517, 0.387, 7.601], [5.147, 7.329, 11.222], [10.423, 9.287, 11.772], [3.49, 9.672, 9.818], [4.834, 1.726, 10.854], [9.66, 3.036, 7.811], [7.275, 5.467, 10.145], [9.029, 7.041, 8.563], [10.364, 6.546, 6.032], [6.956, 3.012, 5.826], [6.589, 1.735, 8.486], [8.534, 3.008, 5.429], [9.867, 3.431, 6.237], [8.969, 2.473, 14.664], [10.149, 3.537, 14.435], [7.341, 9.453, 5.563], [6.56, 6.568, 23.13], [8.952, 8.316, 21.123], [3.752, -0.433, 23.078], [6.043, 3.093, 17.435], [6.231, 1.317, 21.319], [10.369, -0.436, 21.608], [6.559, -0.432, 23.13], [3.703, 8.318, 21.121], [0.912, 6.486, 17.801], [10.093, 3.106, 19.415], [5.92, -0.89, 15.522], [3.653, 1.176, 19.005], [6.137, 6.564, 17.943], [7.704, 8.316, 22.708], [1.975, 8.365, 17.704], [8.583, 1.331, 18.94], [5.118, 6.567, 21.603], [7.502, 3.082, 19.136], [3.453, 8.332, 19.036], [0.874, 3.341, 15.503], [7.59, -0.468, 19.05], [6.231, 4.816, 21.318], [3.702, 1.318, 21.121], [1.31, -0.436, 23.134], [3.702, 4.82, 21.121], [4.916, -0.479, 19.416], [9.0, 3.068, 23.082], [8.645, 4.785, 18.98], [2.456, 4.814, 22.708], [6.559, 3.068, 23.132], [0.98, 8.316, 21.32], [4.766, 8.181, 17.498], [7.705, 4.816, 22.708], [2.455, 1.315, 22.708], [9.978, 4.898, 17.467], [7.704, 1.316, 22.709], [1.31, 3.065, 23.136], [3.751, 3.067, 23.076], [2.375, 6.549, 19.256], [4.875, 6.558, 19.531], [8.952, 1.318, 21.124], [3.572, 4.931, 19.001], [1.989, 1.679, 17.95], [3.752, 6.568, 23.079], [10.368, 6.565, 21.608], [5.119, 3.068, 21.604], [0.863, 7.097, 15.74], [9.976, 1.297, 17.477], [1.987, 4.543, 17.84], [11.06, 3.091, 17.514], [0.98, 4.815, 21.322], [4.619, 3.069, 19.271], [4.728, 5.073, 17.425], [2.395, -0.389, 19.338], [0.979, 1.315, 21.323], [6.126, -0.513, 17.486], [5.508, 3.166, 15.497], [10.101, -0.469, 19.468], [1.312, 6.565, 23.133], [2.456, 8.314, 22.707], [10.368, 3.065, 21.609], [10.133, 6.652, 19.399], [9.001, 6.567, 23.083], [9.001, -0.434, 23.081], [7.324, 8.133, 17.382], [8.692, 8.319, 18.979], [5.119, -0.432, 21.605], [0.929, -0.246, 17.925], [6.23, 8.318, 21.318], [7.205, 1.357, 17.345], [8.952, 4.819, 21.123], [7.578, 6.549, 19.361], [4.709, 1.104, 17.356], [1.002, -0.642, 15.882], [9.99, 8.432, 17.385], [3.343, 8.69, 14.955], [7.486, 7.306, 14.495], [9.018, 0.385, 14.754], [4.285, 5.901, 11.382], [3.27, 3.241, 15.503], [9.362, 8.759, 14.79], [5.676, 1.096, 14.835], [-0.008, 5.847, 12.029], [7.144, 3.403, 13.123], [7.221, 4.877, 17.388], [5.889, 9.958, 12.623]]}, "run_times": ["melt and quench of 2 cells with the learned potential PET-MAD, 64 runs (158 atoms): 1,926 to 5,491 s each on 4 vCPUs (AMD EPYC, Intel Xeon).", "r²SCAN relaxation, 122 runs (158 atoms): 113 to 1,238 s each on 16 vCPUs (AMD EPYC, Intel Xeon).", "HSE06 single point, 3 runs (158 atoms): 436 to 869 s each on 16 vCPUs (AMD EPYC, Intel Xeon)."]}